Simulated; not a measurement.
{"material": "amorphous Ga₀.₇Zr₀.₃O₁.₆₅ on SiGe", "family": "amorphous insulators on silicon, germanium and other cubic channels", "design": {"channel": "SiGe", "host": "Ga", "guest": "Zr", "share": 0.3, "nitrogen": 0}, "what": "one periodic stack of amorphous Ga₀.₇Zr₀.₃O₁.₆₅ and SiGe(001), with two interfaces", "formula": "Ga34Zr15Ge44O97Si44", "method": "A stack is periodic, with two abrupt interfaces on SiGe(001), and has no native oxide, interlayer, hydrogen or fixed charge. The insulator has just enough extra anions to take the electrons of the faces' cut bonds. The channel is an unstrained, ordered cell of eight atoms, and not a random alloy. The insulator was melted and quenched between the faces by the learned potential PET-MAD, with every mass set to 25 u, under restraints that keep the channel whole, its back bonds free of anions, the anions apart and the film unpolarised. Then r²SCAN relaxed it for up to about eight steps at one k-point, with the channel's inner planes held, and lined up the two sides by the potentials at their atoms. The insulator's edges are medians over 6 cells of the glass alone, which PET-MAD quenched and r²SCAN relaxed. They are from PBE0 with 1/ε∞ of exact exchange, in one snapshot of PET-MAD's zero-point and 300 K vibrations. The channel's edges are HSE06's at r²SCAN's lattice, with the valence edge raised as spin–orbit coupling raises r²SCAN's. The code is our DFT code, but for the channel's lattice and spin–orbit shift and the glass's ε∞, which are VASP's.", "check_against_measurements": {"summary": "This method failed its check, against internal photoemission from one group on 12 channels and photoemission from seven groups on silicon. Between channels, a change in the insulator's conduction edge over the channel's valence edge was 0.68 eV off (root mean square), where 0.5 was allowed and predicting no change gives 0.70. A change of insulator was 0.69 eV off for electrons, against 0.64, and 0.87 for holes, against 0.92. Without silica, both were about twice as far off as predicting no change. Against internal photoemission, the conduction edges of insulators other than silica lay 0.5 eV too low on silicon, on average, and 0.5 eV too high on germanium. Barriers for holes were 0.7 eV too high on average, and Al₂O₃'s and HfO₂'s on silicon 0.9 to 2.3 eV too high. Nine of the alloy channels weren't compared, SiGe among them. The channel's gap, which the barrier for electrons subtracts, is unchecked, as are the density, the permittivity and the bonds.", "properties": {}}, "caveats": ["The potential feels no long-range field, and it sets where the ions near the interface end up, and so the interface's dipole. Melting eight pairs again in r²SCAN moved their mean barriers by up to 0.7 eV, and the standard errors leave that out.", "A stack has a gap if r²SCAN gives it over 0.3 eV at its one k-point. The others are averaged in, and the mean is unsound if they are the majority.", "By our own rule, a cell is partly crystallised if its cations' strongest Bragg peak is over half a perfect crystal's. Glassy ones have 0.15 to 0.4 of it, and some lie between.", "The hybrid's gaps of these glasses can miss those of real films by about 2 eV either way. Silica's is 9.9 eV against a measured 8.9 (Afanas'ev and Stesmans, 2000)."], "this_stack": {"electron_barrier_ev": 0.648, "hole_barrier_ev": 3.772, "r2scan_gap_at_one_k_point_ev": 0.968}, "mean_of_all_stacks": {"electron_barrier_ev": 0.588, "hole_barrier_ev": 3.833, "percent_with_a_gap": 100.0}, "partly_crystallised": false, "strongest_bragg_peak_of_the_cations": 0.196, "mean_atom_of_the_channel_faces": {"bonds_to_insulator_anions": 2.0, "bonds_to_insulator_cations": 0.0, "bonds_along_the_face": 0.0, "share_with_under_four_bonds": 0.0}, "largest_force_left_ev_angstrom": 0.078, "quench_ps": 14.4, "structure_from_learned_potential": {"lattice_angstrom": [[11.106, 0.0, 0.0], [0.0, 11.106, 0.0], [0.0, 0.0, 31.801]], "sites_fractional": [["Si", 0.9763, 0.98, 0.4383], ["Ge", 0.281, 0.2735, 0.4325], ["Si", 0.024, 0.5164, 0.4366], ["Ge", 0.2271, 0.7341, 0.4431], ["Si", 0.5363, 0.029, 0.4384], ["Ge", 0.7384, 0.2459, 0.4337], ["Si", 0.4841, 0.4835, 0.441], ["Ge", 0.7607, 0.7775, 0.4385], ["Si", 0.1277, 0.3806, 0.3921], ["Ge", 0.393, 0.126, 0.3926], ["Si", 0.1194, 0.8755, 0.3961], ["Ge", 0.3816, 0.6302, 0.3978], ["Si", 0.6169, 0.3836, 0.393], ["Ge", 0.8856, 0.1261, 0.3929], ["Si", 0.6241, 0.8849, 0.3925], ["Ge", 0.8802, 0.6283, 0.3961], ["Si", 0.0073, 0.2527, 0.3498], ["Ge", 0.2492, 0.0014, 0.3523], ["Si", 0.0033, 0.751, 0.3504], ["Ge", 0.253, 0.5076, 0.3502], ["Si", 0.507, 0.2529, 0.3481], ["Ge", 0.7504, 0.0055, 0.3489], ["Si", 0.5037, 0.7524, 0.3513], ["Ge", 0.7496, 0.5055, 0.3511], ["Si", 0.1223, 0.125, 0.3056], ["Ge", 0.3778, 0.375, 0.3056], ["Si", 0.1223, 0.625, 0.3056], ["Ge", 0.3778, 0.875, 0.3056], ["Si", 0.6223, 0.125, 0.3056], ["Ge", 0.8778, 0.375, 0.3056], ["Si", 0.6223, 0.625, 0.3056], ["Ge", 0.8778, 0.875, 0.3056], ["Si", 0.0027, 0.0, 0.2619], ["Ge", 0.2472, 0.25, 0.2619], ["Si", 0.0027, 0.5, 0.2619], ["Ge", 0.2472, 0.75, 0.2619], ["Si", 0.5027, 0.0, 0.2619], ["Ge", 0.7472, 0.25, 0.2619], ["Si", 0.5027, 0.5, 0.2619], ["Ge", 0.7472, 0.75, 0.2619], ["Si", 0.1223, 0.375, 0.2183], ["Ge", 0.3778, 0.125, 0.2183], ["Si", 0.1223, 0.875, 0.2183], ["Ge", 0.3778, 0.625, 0.2183], ["Si", 0.6223, 0.375, 0.2183], ["Ge", 0.8778, 0.125, 0.2183], ["Si", 0.6223, 0.875, 0.2183], ["Ge", 0.8778, 0.625, 0.2183], ["Si", 0.0027, 0.25, 0.1746], ["Ge", 0.2472, 0.0, 0.1746], ["Si", 0.0027, 0.75, 0.1746], ["Ge", 0.2472, 0.5, 0.1746], ["Si", 0.5027, 0.25, 0.1746], ["Ge", 0.7472, 0.0, 0.1746], ["Si", 0.5027, 0.75, 0.1746], ["Ge", 0.7472, 0.5, 0.1746], ["Si", 0.1223, 0.125, 0.131], ["Ge", 0.3778, 0.375, 0.131], ["Si", 0.1223, 0.625, 0.131], ["Ge", 0.3778, 0.875, 0.131], ["Si", 0.6223, 0.125, 0.131], ["Ge", 0.8778, 0.375, 0.131], ["Si", 0.6223, 0.625, 0.131], ["Ge", 0.8778, 0.875, 0.131], ["Si", 0.0075, 0.9988, 0.0859], ["Ge", 0.2525, 0.2408, 0.0875], ["Si", 0.0061, 0.5022, 0.0876], ["Ge", 0.2473, 0.7445, 0.0853], ["Si", 0.5058, 0.0014, 0.0886], ["Ge", 0.7482, 0.2482, 0.0852], ["Si", 0.5072, 0.5011, 0.0869], ["Ge", 0.7527, 0.7417, 0.0879], ["Si", 0.1264, 0.3705, 0.0476], ["Ge", 0.3932, 0.1271, 0.0427], ["Si", 0.1229, 0.8706, 0.0405], ["Ge", 0.3874, 0.6245, 0.0422], ["Si", 0.6278, 0.3818, 0.0416], ["Ge", 0.8905, 0.13, 0.0417], ["Si", 0.6209, 0.8669, 0.0487], ["Ge", 0.8884, 0.628, 0.0422], ["Si", 0.9938, 0.2812, 0.9992], ["Ge", 0.2829, 0.975, 0.0028], ["Si", 0.9829, 0.7675, 0.9943], ["Ge", 0.276, 0.4672, 0.005], ["Si", 0.4935, 0.2742, 0.9983], ["Ge", 0.7684, 0.9725, 0.0084], ["Si", 0.4924, 0.77, 0.0002], ["Ge", 0.7789, 0.4886, 0.9974], ["O", 0.8207, 0.8146, 0.5759], ["Ga", 0.7515, 0.4719, 0.6825], ["O", 0.4786, 0.9707, 0.479], ["Ga", 0.85, 0.3643, 0.7777], ["O", 0.7177, 0.2907, 0.8004], ["O", 0.0263, 0.7063, 0.951], ["Ga", 0.5126, 0.5755, 0.8338], ["Ga", 0.0733, 0.3164, 0.5819], ["O", 0.5243, 0.1644, 0.8152], ["O", 0.77, 0.5543, 0.5369], ["O", 0.0464, 0.1994, 0.8626], ["O", 0.0884, 0.6845, 0.853], ["O", 0.4875, 0.0472, 0.8943], ["O", 0.2489, 0.7824, 0.4949], ["O", 0.5803, 0.2553, 0.7242], ["O", 0.3899, 0.9498, 0.6475], ["O", 0.3854, 0.5851, 0.55], ["O", 0.5909, 0.511, 0.7831], ["O", 0.7386, 0.7829, 0.8937], ["Ga", 0.2711, 0.0505, 0.6722], ["O", 0.1984, 0.3091, 0.8017], ["O", 0.7815, 0.0704, 0.7396], ["O", 0.4393, 0.405, 0.8332], ["O", 0.4976, 0.4237, 0.6009], ["Zr", 0.2635, 0.7906, 0.8539], ["O", 0.9926, 0.2943, 0.6321], ["O", 0.7651, 0.5524, 0.948], ["O", 0.6494, 0.0264, 0.6763], ["O", 0.222, 0.911, 0.7024], ["O", 0.3841, 0.3737, 0.7443], ["Zr", 0.0198, 0.0232, 0.8401], ["O", 0.8747, 0.0545, 0.6184], ["Ga", 0.8316, 0.3144, 0.611], ["Ga", 0.7043, 0.1723, 0.6999], ["O", 0.7094, 0.0008, 0.9564], ["O", 0.0061, 0.6978, 0.7389], ["Zr", 0.2843, 0.7771, 0.6538], ["O", 0.8895, 0.1165, 0.8088], ["O", 0.1202, 0.3872, 0.7012], ["O", 0.8027, 0.2887, 0.6767], ["O", 0.0768, 0.0103, 0.7772], ["O", 0.1983, 0.5091, 0.9599], ["O", 0.9601, 0.4445, 0.4737], ["Ga", 0.7436, 0.924, 0.7098], ["O", 0.1917, 0.7859, 0.7892], ["O", 0.411, 0.7403, 0.744], ["O", 0.8785, 0.8691, 0.9786], ["Ga", 0.5313, 0.025, 0.635], ["Ga", 0.1823, 0.4832, 0.6569], ["O", 0.7925, 0.6455, 0.6913], ["Ga", 0.2187, 0.3873, 0.7504], ["O", 0.0303, 0.0546, 0.4767], ["O", 0.9594, 0.451, 0.8119], ["O", 0.1787, 0.439, 0.5977], ["O", 0.3666, 0.992, 0.7768], ["Ga", 0.2754, 0.1773, 0.5301], ["O", 0.1122, 0.1767, 0.553], ["Ga", 0.992, 0.0668, 0.5315], ["O", 0.2049, 0.9794, 0.8565], ["Ga", 0.3302, 0.7376, 0.5415], ["Ga", 0.7976, 0.61, 0.5925], ["O", 0.1548, 0.6437, 0.6679], ["O", 0.3916, 0.8666, 0.9857], ["Ga", 0.9496, 0.0993, 0.7513], ["O", 0.6906, 0.7502, 0.4871], ["O", 0.4188, 0.6773, 0.6463], ["Zr", 0.8387, 0.9341, 0.9123], ["O", 0.0037, 0.0113, 0.9084], ["O", 0.6325, 0.6455, 0.5947], ["Ga", 0.204, 0.9629, 0.5823], ["O", 0.0692, 0.2338, 0.9591], ["O", 0.2647, 0.715, 0.9095], ["O", 0.7589, 0.2984, 0.4892], ["O", 0.9512, 0.6509, 0.6113], ["O", 0.9565, 0.2698, 0.7486], ["Ga", 0.7443, 0.8001, 0.8341], ["O", 0.5489, 0.5388, 0.4817], ["Ga", 0.0659, 0.345, 0.8365], ["Ga", 0.2963, 0.3546, 0.8516], ["O", 0.8763, 0.883, 0.4538], ["O", 0.2938, 0.2049, 0.878], ["O", 0.701, 0.26, 0.5802], ["Ga", 0.2982, 0.6577, 0.772], ["Zr", 0.388, 0.0618, 0.8453], ["O", 0.4226, 0.8737, 0.841], ["Ga", 0.7739, 0.9703, 0.5837], ["O", 0.7947, 0.4711, 0.6267], ["O", 0.1629, 0.4382, 0.8736], ["Zr", 0.1504, 0.1361, 0.9159], ["O", 0.6511, 0.8139, 0.7369], ["Ga", 0.2167, 0.931, 0.7593], ["O", 0.8896, 0.8848, 0.6897], ["Ga", 0.6578, 0.6497, 0.9208], ["Zr", 0.5038, 0.8577, 0.7805], ["Zr", 0.4401, 0.3162, 0.682], ["O", 0.7398, 0.0865, 0.8851], ["O", 0.3164, 0.1906, 0.6935], ["O", 0.2537, 0.802, 0.5897], ["O", 0.3811, 0.3583, 0.9836], ["Zr", 0.134, 0.6021, 0.9133], ["O", 0.3835, 0.3846, 0.4541], ["Zr", 0.023, 0.6344, 0.7956], ["Ga", 0.7067, 0.1809, 0.5273], ["O", 0.0542, 0.8453, 0.6393], ["Ga", 0.534, 0.5637, 0.6329], ["O", 0.3393, 0.4458, 0.6596], ["O", 0.8227, 0.0628, 0.5349], ["O", 0.5049, 0.1912, 0.6346], ["O", 0.6428, 0.1245, 0.4528], ["Ga", 0.5246, 0.2626, 0.5815], ["O", 0.2335, 0.1997, 0.4772], ["O", 0.8339, 0.6854, 0.7999], ["O", 0.7969, 0.4761, 0.7405], ["O", 0.6055, 0.9746, 0.5862], ["O", 0.575, 0.7188, 0.9643], ["O", 0.8848, 0.9011, 0.8493], ["O", 0.5726, 0.2217, 0.9603], ["Ga", 0.4923, 0.9777, 0.5368], ["O", 0.5447, 0.1505, 0.5353], ["O", 0.1595, 0.0522, 0.6289], ["O", 0.4847, 0.8037, 0.5395], ["O", 0.1223, 0.6126, 0.4532], ["O", 0.6038, 0.7187, 0.8105], ["Zr", 0.7115, 0.1103, 0.8222], ["O", 0.018, 0.1085, 0.6968], ["O", 0.3584, 0.2911, 0.5595], ["O", 0.359, 0.6433, 0.8263], ["Ga", 0.9924, 0.2752, 0.6897], ["Ga", 0.8505, 0.426, 0.5146], ["O", 0.5724, 0.5642, 0.8849], ["O", 0.1815, 0.5435, 0.7695], ["Ga", 0.3418, 0.4487, 0.578], ["Ga", 0.9811, 0.8036, 0.5876], ["O", 0.585, 0.4803, 0.6807], ["Zr", 0.963, 0.7162, 0.6793], ["O", 0.2387, 0.0334, 0.954], ["O", 0.0566, 0.9269, 0.5565], ["Ga", 0.6087, 0.1015, 0.925], ["Zr", 0.5341, 0.3336, 0.7825], ["O", 0.8886, 0.3725, 0.9853], ["O", 0.3295, 0.0299, 0.5519], ["Zr", 0.5975, 0.6547, 0.5277], ["Ga", 0.9964, 0.0018, 0.6522], ["O", 0.6617, 0.9411, 0.8098], ["Zr", 0.7065, 0.6379, 0.756], ["O", 0.9233, 0.3482, 0.5589]]}, "structure_after_r2scan": {"lattice_angstrom": [[11.106, 0.0, 0.0], [0.0, 11.106, 0.0], [0.0, 0.0, 31.801]], "sites_fractional": [["Si", 0.9738, 0.979, 0.4349], ["Ge", 0.276, 0.2761, 0.4329], ["Si", 0.0189, 0.5125, 0.4361], ["Ge", 0.2184, 0.7319, 0.4412], ["Si", 0.5306, 0.0217, 0.4369], ["Ge", 0.7287, 0.2404, 0.4316], ["Si", 0.4779, 0.4858, 0.4402], ["Ge", 0.7615, 0.7767, 0.4345], ["Si", 0.1249, 0.3786, 0.3923], ["Ge", 0.3871, 0.1269, 0.3938], ["Si", 0.1175, 0.8737, 0.3947], ["Ge", 0.3764, 0.6316, 0.3977], ["Si", 0.6124, 0.3829, 0.393], ["Ge", 0.8816, 0.1284, 0.3923], ["Si", 0.6218, 0.8818, 0.3912], ["Ge", 0.8779, 0.625, 0.3953], ["Si", 0.0058, 0.2527, 0.349], ["Ge", 0.2485, 0.0002, 0.3515], ["Si", 0.0011, 0.749, 0.3495], ["Ge", 0.2509, 0.5056, 0.3499], ["Si", 0.5031, 0.2506, 0.3482], ["Ge", 0.7486, 0.0043, 0.3482], ["Si", 0.5008, 0.7504, 0.3504], ["Ge", 0.7475, 0.5022, 0.3504], ["Si", 0.1223, 0.125, 0.3056], ["Ge", 0.3778, 0.375, 0.3056], ["Si", 0.1223, 0.625, 0.3056], ["Ge", 0.3778, 0.875, 0.3056], ["Si", 0.6223, 0.125, 0.3056], ["Ge", 0.8778, 0.375, 0.3056], ["Si", 0.6223, 0.625, 0.3056], ["Ge", 0.8778, 0.875, 0.3056], ["Si", 0.0027, 0.0, 0.2619], ["Ge", 0.2472, 0.25, 0.2619], ["Si", 0.0027, 0.5, 0.2619], ["Ge", 0.2472, 0.75, 0.2619], ["Si", 0.5027, 0.0, 0.2619], ["Ge", 0.7472, 0.25, 0.2619], ["Si", 0.5027, 0.5, 0.2619], ["Ge", 0.7472, 0.75, 0.2619], ["Si", 0.1223, 0.375, 0.2183], ["Ge", 0.3778, 0.125, 0.2183], ["Si", 0.1223, 0.875, 0.2183], ["Ge", 0.3778, 0.625, 0.2183], ["Si", 0.6223, 0.375, 0.2183], ["Ge", 0.8778, 0.125, 0.2183], ["Si", 0.6223, 0.875, 0.2183], ["Ge", 0.8778, 0.625, 0.2183], ["Si", 0.0027, 0.25, 0.1746], ["Ge", 0.2472, 0.0, 0.1746], ["Si", 0.0027, 0.75, 0.1746], ["Ge", 0.2472, 0.5, 0.1746], ["Si", 0.5027, 0.25, 0.1746], ["Ge", 0.7472, 0.0, 0.1746], ["Si", 0.5027, 0.75, 0.1746], ["Ge", 0.7472, 0.5, 0.1746], ["Si", 0.1223, 0.125, 0.131], ["Ge", 0.3778, 0.375, 0.131], ["Si", 0.1223, 0.625, 0.131], ["Ge", 0.3778, 0.875, 0.131], ["Si", 0.6223, 0.125, 0.131], ["Ge", 0.8778, 0.375, 0.131], ["Si", 0.6223, 0.625, 0.131], ["Ge", 0.8778, 0.875, 0.131], ["Si", 0.005, 0.9988, 0.0856], ["Ge", 0.2506, 0.2419, 0.0877], ["Si", 0.0048, 0.5017, 0.0874], ["Ge", 0.2452, 0.7447, 0.0854], ["Si", 0.5036, 0.0016, 0.0881], ["Ge", 0.7467, 0.2481, 0.0855], ["Si", 0.5049, 0.5013, 0.0863], ["Ge", 0.7505, 0.7431, 0.0883], ["Si", 0.1218, 0.3676, 0.0467], ["Ge", 0.3854, 0.1243, 0.0418], ["Si", 0.117, 0.8669, 0.0398], ["Ge", 0.3799, 0.622, 0.0411], ["Si", 0.6224, 0.3765, 0.0412], ["Ge", 0.8836, 0.1267, 0.0407], ["Si", 0.6144, 0.8622, 0.048], ["Ge", 0.8806, 0.6239, 0.0422], ["Si", 0.9861, 0.2778, 0.9992], ["Ge", 0.2741, 0.9719, 0.0022], ["Si", 0.9733, 0.7629, 0.9947], ["Ge", 0.2692, 0.4634, 0.0036], ["Si", 0.4863, 0.2701, 0.998], ["Ge", 0.7591, 0.9691, 0.0084], ["Si", 0.4838, 0.7676, 0.9994], ["Ge", 0.7709, 0.4831, 0.9975], ["O", 0.7905, 0.814, 0.5707], ["Ga", 0.7242, 0.4496, 0.6808], ["O", 0.4745, 0.9575, 0.477], ["Ga", 0.8264, 0.3479, 0.7759], ["O", 0.6929, 0.2749, 0.7982], ["O", 0.012, 0.6986, 0.9511], ["Ga", 0.4918, 0.5605, 0.8329], ["Ga", 0.0484, 0.2956, 0.581], ["O", 0.4997, 0.1483, 0.8124], ["O", 0.7603, 0.5414, 0.5352], ["O", 0.0227, 0.1853, 0.8608], ["O", 0.0675, 0.6683, 0.8517], ["O", 0.4717, 0.0391, 0.8925], ["O", 0.2417, 0.785, 0.4924], ["O", 0.5521, 0.2387, 0.7226], ["O", 0.3649, 0.937, 0.6451], ["O", 0.328, 0.5661, 0.5497], ["O", 0.5663, 0.4963, 0.7812], ["O", 0.7195, 0.768, 0.8925], ["Ga", 0.2438, 0.0327, 0.6704], ["O", 0.1749, 0.295, 0.8003], ["O", 0.7561, 0.0525, 0.7374], ["O", 0.4158, 0.3894, 0.8314], ["O", 0.4833, 0.4191, 0.5905], ["Zr", 0.2404, 0.7758, 0.8524], ["O", 0.9684, 0.2678, 0.6312], ["O", 0.7502, 0.5426, 0.9474], ["O", 0.6184, 0.0101, 0.6751], ["O", 0.1991, 0.8915, 0.7005], ["O", 0.3588, 0.3637, 0.7411], ["Zr", 0.9973, 0.0102, 0.8389], ["O", 0.8433, 0.049, 0.6182], ["Ga", 0.8077, 0.2836, 0.61], ["Ga", 0.6761, 0.1548, 0.6987], ["O", 0.6963, 0.9915, 0.956], ["O", 0.98, 0.6803, 0.7368], ["Zr", 0.2619, 0.7607, 0.6501], ["O", 0.8637, 0.0983, 0.8068], ["O", 0.0994, 0.3704, 0.6989], ["O", 0.7755, 0.2686, 0.6757], ["O", 0.0526, 0.993, 0.7757], ["O", 0.1892, 0.4987, 0.9576], ["O", 0.9537, 0.4417, 0.4737], ["Ga", 0.7154, 0.9078, 0.7075], ["O", 0.168, 0.7677, 0.7873], ["O", 0.3915, 0.722, 0.744], ["O", 0.8674, 0.8628, 0.9786], ["Ga", 0.5044, 0.0149, 0.6327], ["Ga", 0.1567, 0.4668, 0.6536], ["O", 0.7668, 0.625, 0.6895], ["Ga", 0.1935, 0.372, 0.7491], ["O", 0.0251, 0.0489, 0.4751], ["O", 0.937, 0.4359, 0.8092], ["O", 0.1403, 0.4249, 0.5961], ["O", 0.3421, 0.9729, 0.7751], ["Ga", 0.2528, 0.1666, 0.5296], ["O", 0.0892, 0.1578, 0.5516], ["Ga", 0.969, 0.053, 0.5277], ["O", 0.182, 0.9628, 0.8546], ["Ga", 0.311, 0.7219, 0.5392], ["Ga", 0.7763, 0.5769, 0.5923], ["O", 0.1313, 0.6276, 0.6648], ["O", 0.3865, 0.8677, 0.9845], ["Ga", 0.9239, 0.0811, 0.7499], ["O", 0.694, 0.7488, 0.484], ["O", 0.3956, 0.659, 0.6434], ["Zr", 0.8196, 0.9177, 0.9123], ["O", 0.9829, 0.9988, 0.9072], ["O", 0.619, 0.6327, 0.5938], ["Ga", 0.1779, 0.9497, 0.579], ["O", 0.0567, 0.2267, 0.9582], ["O", 0.2434, 0.7027, 0.9077], ["O", 0.7455, 0.2925, 0.487], ["O", 0.9192, 0.6417, 0.6098], ["O", 0.9327, 0.2526, 0.7467], ["Ga", 0.7238, 0.785, 0.8333], ["O", 0.5369, 0.5464, 0.4817], ["Ga", 0.0425, 0.3314, 0.8354], ["Ga", 0.2731, 0.3397, 0.8505], ["O", 0.873, 0.8836, 0.4506], ["O", 0.2706, 0.1888, 0.8758], ["O", 0.6771, 0.2419, 0.5775], ["Ga", 0.2767, 0.64, 0.7711], ["Zr", 0.3668, 0.0467, 0.8448], ["O", 0.4006, 0.8599, 0.8402], ["Ga", 0.7476, 0.9685, 0.5804], ["O", 0.7798, 0.4439, 0.6263], ["O", 0.14, 0.4233, 0.8722], ["Zr", 0.1285, 0.1222, 0.9155], ["O", 0.627, 0.7966, 0.7353], ["Ga", 0.1921, 0.9134, 0.7576], ["O", 0.8599, 0.8676, 0.6867], ["Ga", 0.639, 0.6349, 0.9202], ["Zr", 0.4809, 0.8417, 0.7795], ["Zr", 0.4127, 0.2991, 0.6804], ["O", 0.72, 0.0707, 0.8835], ["O", 0.2899, 0.1731, 0.6917], ["O", 0.2334, 0.7921, 0.5875], ["O", 0.3773, 0.3576, 0.9825], ["Zr", 0.1131, 0.5892, 0.9131], ["O", 0.3799, 0.3855, 0.4541], ["Zr", 0.0015, 0.62, 0.7939], ["Ga", 0.6801, 0.1721, 0.522], ["O", 0.0229, 0.8317, 0.6363], ["Ga", 0.5118, 0.5472, 0.6277], ["O", 0.3149, 0.4217, 0.6485], ["O", 0.8006, 0.0574, 0.5319], ["O", 0.4836, 0.1823, 0.6334], ["O", 0.637, 0.1174, 0.4533], ["Ga", 0.5017, 0.254, 0.579], ["O", 0.218, 0.2101, 0.4779], ["O", 0.8117, 0.671, 0.7984], ["O", 0.7686, 0.4575, 0.7388], ["O", 0.5786, 0.9689, 0.5834], ["O", 0.5567, 0.7131, 0.9613], ["O", 0.866, 0.8851, 0.8485], ["O", 0.5601, 0.2139, 0.959], ["Ga", 0.4676, 0.9653, 0.5343], ["O", 0.5171, 0.1454, 0.5317], ["O", 0.1333, 0.0353, 0.6269], ["O", 0.4681, 0.7878, 0.538], ["O", 0.1173, 0.6087, 0.4528], ["O", 0.5822, 0.7034, 0.8097], ["Zr", 0.6861, 0.095, 0.8215], ["O", 0.9943, 0.0889, 0.6956], ["O", 0.3268, 0.271, 0.5651], ["O", 0.3372, 0.6273, 0.8255], ["Ga", 0.9715, 0.2562, 0.6884], ["Ga", 0.8413, 0.4129, 0.5128], ["O", 0.5588, 0.5473, 0.883], ["O", 0.1576, 0.528, 0.7678], ["Ga", 0.3118, 0.4323, 0.5804], ["Ga", 0.9467, 0.7927, 0.5848], ["O", 0.558, 0.456, 0.675], ["Zr", 0.9354, 0.7014, 0.6771], ["O", 0.2243, 0.0247, 0.9526], ["O", 0.0291, 0.9133, 0.5542], ["Ga", 0.5926, 0.0902, 0.9248], ["Zr", 0.5104, 0.3184, 0.7807], ["O", 0.8843, 0.3717, 0.984], ["O", 0.3054, 0.0153, 0.5487], ["Zr", 0.602, 0.6598, 0.5248], ["Ga", 0.9693, 0.989, 0.6493], ["O", 0.6406, 0.9251, 0.8088], ["Zr", 0.6843, 0.6224, 0.7545], ["O", 0.9001, 0.3279, 0.5578]]}, "definitions": "The barrier for holes is the channel's valence edge less the insulator's, and that for electrons is the insulator's conduction edge less the channel's. By our own rule, the glass's valence edge passes over one filled level for every 20 anions, which in oxides usually puts it 0.2 to 0.7 eV under the highest, and with nitrogen can put it further. Its conduction edge passes over up to as many empty levels that are spread over fewer than ten atoms.", "run_times": ["r²SCAN and HSE06 on the channel's crystal in our DFT code (8 atoms): 40 s on 16 vCPUs (AMD EPYC).", "melt, quench and vibrations of the glass with PET-MAD, 6 runs (114 atoms): 2,698 to 2,878 s each on 4 vCPUs (AMD EPYC).", "r²SCAN relaxation of the glass in our DFT code, 6 runs (114 atoms): 90 to 799 s each on 16 vCPUs (AMD EPYC, Intel Xeon).", "levels of the glass in our DFT code, once with HSE06 and twice with dielectric-dependent PBE0, 6 runs (114 atoms): 331 to 737 s each on 16 vCPUs (AMD EPYC, Intel Xeon).", "melt and quench of the insulator on the channel with PET-MAD, 10 runs (234 atoms): 567 to 1,895 s each on 16 vCPUs (AMD EPYC, Intel Xeon).", "r²SCAN relaxation of the stack in our DFT code, 10 runs (234 atoms): 192 to 369 s each on 16 vCPUs (AMD EPYC, Intel Xeon)."]}